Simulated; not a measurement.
{"formula": "KCaInCl4", "space_group": "I4mm", "property": "Bader charges", "method": {"name": "r²SCAN+rVV10, with Bader's analysis of the density", "program": "our DFT code", "known_error": "In our tests on over 100 crystals, our DFT code's and VASP's mean charges of an element differed by 0.01 e in the median, and by about 0.3 e at most, in perchlorates, where our DFT code's match a calculation with all the electrons."}, "notes": ["A Bader charge is not an oxidation state: in a salt it's usually smaller, and in an alloy it also counts how the atoms share the space.", "Our own script averages the atoms' charges, and gives any maximum of the density on a bond between two like atoms of a non-metal or metalloid to those atoms.", "The remaining notes are on the crystal's structure and ground state.", "The gap of a halide in r²SCAN+rVV10 is typically 25 to 35% too narrow, by our tests."], "values": {"mean_charges_e": {"K": 0.88, "Ca": 1.58, "In": 0.8, "Cl": -0.82}, "mean_basin_volumes_Å3": {"K": 22.9, "Ca": 12.4, "In": 35.3, "Cl": 35.3}}, "structure": {"cell": {"a": 5.256, "c": 15.754}, "sites": [["K", "2a", 0, 0, 0], ["Ca", "2a", 0, 0, 0.3617], ["In", "2a", 0, 0, 0.7127], ["Cl", "2a", 0, 0, 0.1925], ["Cl", "2a", 0, 0, 0.5393], ["Cl", "4b", 0, 0.5, 0.3767]], "relaxed_in": "r²SCAN+rVV10", "starting_structure": "a calculated one from the Alexandria database"}, "ground_state": {"method": "r²SCAN+rVV10", "program": "our DFT code", "energy_above_hull_meV_per_atom": 81, "magnetic_order": "none"}, "notes_on_the_results": {"notes": ["The basins leave out 3% of the cell, where the density is under 0.001 electrons per bohr³."]}, "run_times": {"this_property": ["Our DFT code, r²SCAN+rVV10 single point with Bader charges (7 atoms, 200 k-points): 30 s on 4 vCPUs (Intel Xeon)."]}}